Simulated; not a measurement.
{"formula": "GeSeS", "space_group": "P2_1/c", "property": "point defect", "of": {"defect": "Se vacancy"}, "method": {"name": "DD-RSH-CAM supercell at one k-point, with the atoms held where r²SCAN+rVV10 left them after a search in PBEsol, and corrected for its size", "program": "VASP 6.6.1, with our DFT code for the band gap and the permittivities, and pydefect 0.10.1 for the correction", "known_error": "Seven anion vacancies' levels were 0.2 eV from measured ones on average."}, "notes": ["Charges from +2 to −2 were calculated, in a supercell of 48 atoms whose images lie 11.5 Å apart. There, at one mean-value k-point, away from Γ, VASP relaxed 14 defect structures with PBEsol, and then, with r²SCAN+rVV10, the best at each charge that the defect held. A relaxation stops, often at its first step in the second functional, once it is predicted to gain under 4 meV more in the first or 8 meV in the second, and that gain is counted. One that runs out of steps may have up to 50 meV left. The size correction (after Kumagai and Oba) uses a static permittivity of 5.7 to 8.2 by axis.", "Only the nearest neighbours are listed, so longer bonds may be left out.", "The remaining notes are on the crystal's structure and ground state.", "The gap in r²SCAN+rVV10 is typically 20 to 30% too narrow, by our tests."], "caution": "Some of these results are doubtful; see the notes after them.", "values": {"host_band_gap_eV": 3.2, "stable_charges": [2, 0, -2], "further_charges_may_be_stable": true, "transition_levels": [{"charges": "+2/0", "above_valence_band_eV": 0.87, "below_conduction_band_eV": 2.32}, {"charges": "0/-2", "above_valence_band_eV": 2.55, "below_conduction_band_eV": 0.65}]}, "structure": {"cell": {"a": 6.207, "b": 8.434, "c": 5.989, "beta": 99.86}, "sites": [["Ge", "4e", 0.1269, 0.1388, 0.1275], ["Se", "4e", 0.2529, 0.6076, 0.5073], ["S", "4e", 0.2533, 0.1385, 0.4985]], "relaxed_in": "r²SCAN+rVV10", "starting_structure": "a calculated one, made by putting other elements into a structure from the Materials Project or the Crystallography Open Database and relaxing it with the learned potential PET-OMat"}, "ground_state": {"method": "r²SCAN+rVV10", "program": "our DFT code", "energy_above_hull_meV_per_atom": 7, "magnetic_order": "none"}, "notes_on_the_results": {"notes": ["VASP then ran DD-RSH-CAM on five of the defect's structures and on the perfect cell, with the atoms held. Those are the states that were stable in r²SCAN or might become so, and the hybrid hasn't tested any other charge. The valence-band top is the perfect cell's highest level, moved by r²SCAN's step from its k-point to the true top, and the gap of 3.2 eV is DD-RSH-CAM's by our DFT code. DD-RSH-CAM's share of exact exchange falls from 100% at short range to 18% at long range, which is the inverse of the crystal's electronic permittivity, and is half way between at 0.4 Å.", "As the Fermi level rises through the gap, the defect's charge goes from +2 to 0, then −2. (+2/0) lies 0.87 eV above the valence-band top and 2.32 eV below the conduction-band bottom. It takes more than one electron at once (negative U), and there the charge +1 lies 0.21 eV higher. (0/−2) lies 2.55 eV above the valence-band top and 0.65 eV below the conduction-band bottom. It takes more than one electron at once, but there the charge −1 lies 0.00 eV higher, so near that a negative U isn't shown.", "Counting from the valence-band top, the study from r²SCAN+rVV10's energies, in HSE06's gap of 2.6 eV, has (+2/0) at 0.52 eV; (0/−1) at 1.90 eV; (−1/−2) at 2.06 eV. That puts (+2/0) 2.09 eV, (0/−1) 0.71 eV and (−1/−2) 0.55 eV below HSE06's conduction-band bottom.", "At a charge of +2, one Ge atom nearby moves 1.2 Å away from the site, and then has 2 S at 2.19 to 2.23 Å and 2 Se at 2.37 to 2.58 Å, while one other Ge atom moves 0.7 Å away from the site. At a charge of 0, its 2 nearest Ge (at first 2.37 Å away) move about 0.1 Å inwards. At a charge of −2, its 2 nearest Ge (at first 2.37 Å away) move about 0.45 Å inwards.", "At a charge of +1, DD-RSH-CAM leaves a force of 0.8 eV/Å, net of any in the perfect cell, on an atom of a localised state that misses being stable by 0.21 eV, so that state might gain up to some tenths of an eV by relaxing."]}, "run_times": {"this_property": ["Our DFT code, r²SCAN DFPT permittivity and Born charges with their ground state (12 atoms, 60 k-points, further k-points of its own for the field's response): 31 s on 16 vCPUs (AMD EPYC).", "Our DFT code, RPA@r²SCAN dielectric matrix at one q-point with its ground state (12 atoms, 2 k-points, 1,289 empty bands, 150 eV screening cutoff): 28 s on 16 vCPUs (AMD EPYC).", "Our DFT code, DD-RSH-CAM single point (12 atoms, 45 k-points): 2.5 min on 16 vCPUs (AMD EPYC).", "Our DFT code, DD-RSH-CAM's screened stand-in single point with band energies (12 atoms, 45 k-points, bands at 6 k-points): 4.2 min on 16 vCPUs (AMD EPYC).", "Our DFT code, r²SCAN single point, 2 runs (12 atoms): 9 s (36 k-points) and 17 s (126 k-points) on 4 vCPUs (AMD EPYC).", "Our DFT code, r²SCAN single point with band energies, 2 runs (12 atoms, 36 k-points): 8 s (bands at 56 k-points) and 12 s (bands at 95 k-points) on 16 vCPUs (AMD EPYC).", "Our DFT code, r²SCAN single point with band energies, 3 runs (12 atoms): from 13 s (36 k-points, bands at 30 k-points) to 17 s (60 k-points, bands at 4 k-points) on 4 vCPUs (AMD EPYC), summing to 46 s.", "Our DFT code, HSE06 single point with band energies (12 atoms, 45 k-points, bands at 6 k-points): 2.6 min on 16 vCPUs (AMD EPYC).", "Our DFT code, r²SCAN DFPT Γ-point phonons, permittivity and Born charges with their ground state (12 atoms, 60 k-points, further k-points of its own for the field's response): 53 s on 16 vCPUs (AMD EPYC).", "pydefect, finite-size charge corrections, 18 runs: 2 to 3 s each on 4 vCPUs, summing to 42 s.", "Its runs, timed or not, include those on the perfect crystal, and the semilocal search for the defect's structures."]}}